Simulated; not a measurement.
{"material": "amorphous SiO₂/largely crystalline HfO₂ with an oxide layer of 50% Bi and 50% Rb", "family": "dipole layers between amorphous silica and largely crystalline hafnia", "design": {"dopant": "Rb", "codopant": "Bi", "share": 50}, "added_cations_1e14_per_cm2": {"Bi": 3.63, "Rb": 3.63}, "method": "Learned potentials made this structure. NEP89 quenched the two films, and PET-MAD relaxed them, and then, with every mass set to 25 u, melted the middle of the stack at 5000 K, held it at 3200 K for 4.5 ps, cooled it to 1400 K in 9 ps and then to 100 K, and relaxed it. r²SCAN at 500 eV (PAW, Γ point, dipole correction) then relaxed it for up to 12 steps, towards 0.12 eV/Å. Atoms tagged 0 stayed where the potentials put them, and those tagged 2 moved as one body. The undoped stacks' and crystalline oxides' values were calculated beforehand in the DFT code, with the same PAW files. A threshold shift is the vacuum step of a blank, which is the same stack with a layer of HfO₂, less this stack's.", "check_against_measurements": "This method missed its check: for six elements, differences between mean shifts were 0.32 V off, where 0.25 was allowed and predicting no change gives 0.44. That supports a large change's direction, and not its size. The other quantities are unchecked. No measured shift was compared for Bi. No measured shift was compared for Rb.", "limits": "There is no silicon channel, gate metal or fixed charge, and the layer was put at the interface by hand. The potentials have no explicit long-range electrostatics. PET-MAD's energies favour large dipoles more than r²SCAN's do, so it probably exaggerates differences between layers. The slab's free faces can set its gap. The melt's height is fixed by an assumed volume for each oxide, which the added thickness mostly repeats.", "note": "This is one small glass. Its step scatters from glass to glass by 0.6 to 1.2 V, depending on the layer, so only the mean of many is a prediction. A state's shares are as the DFT code divides it among the atoms, and another division would give other shares.", "zero_of_the_shifts": "The blank only adds HfO₂ to HfO₂, which should shift nothing, yet its vacuum step lies 0.26 ± 0.05 V from that of the stack with no layer, for an unknown cause. So the zero of these shifts is unsure by about that much, and those from the blank were mostly more negative than the measured ones.", "threshold_shift_of_all_cells_V": {"mean": -1.422, "standard_error": 0.084, "cells": 125, "mean_from_the_stack_with_no_layer": -1.171}, "r2SCAN": {"vacuum_step_hafnia_less_silica_eV": -0.107, "slab_gap_eV": 3.522, "highest_filled_state_shares": {"O": 0.93, "Si": 0.0, "Hf": 0.04, "Bi": 0.02, "Rb": 0.01}, "lowest_empty_state_shares": {"O": 0.57, "Si": 0.18, "Hf": 0.02, "Bi": 0.15, "Rb": 0.08}, "threshold_shift_V": -1.683, "largest_force_left_eV_per_angstrom": 0.044, "dopants": {"Bi": {"effective_coordination_number": 3.03, "oxygen_bond_angstrom": 2.089, "share_of_its_oxygens_on_Si": 0.09, "share_of_its_oxygens_on_Hf": 0.82}, "Rb": {"effective_coordination_number": 4.68, "oxygen_bond_angstrom": 2.856, "share_of_its_oxygens_on_Si": 0.47, "share_of_its_oxygens_on_Hf": 0.47}}, "Si_O_Si_bridges": 48, "oxygens_on_one_Si": 1, "O_O_bonds": 0}, "structure_from_the_learned_potentials": {"cell_angstrom": [10.5, 10.5, 30.0], "elements": "O O Si O Si O Si O O O O Si O Si O O Si O O O O O O Si O O O O Si O O O Si Si Si O O Si O O Si O Si O O Si Si O O Si O Si Si O Si Si O O O O O O O O O O O Si O O Si Si Hf O O Hf O Hf Hf O O O O O O Hf O Hf O O O O O Hf Hf O Hf Hf O O Hf Hf O O Hf Hf Hf O O Hf O Hf O O O O O O Hf Hf O O O Hf O Hf O O O O O O O O O O O O Hf O O O Hf Hf Bi Rb O Rb Rb O Bi O O O Bi Rb O Bi O O", "tags": "1110001100010010101011111100111101111010010011000101000010111001101101012222221122122222112122221221112112112121112222121212112111211111211211211111111111111111", "positions_angstrom": [[7.023, 2.662, 10.656], [3.643, 5.692, 10.08], [0.609, 6.03, 11.024], [10.055, 2.446, 9.209], [4.059, 4.326, 6.259], [10.076, 6.903, 8.051], [3.458, 6.222, 11.577], [7.873, 1.297, 12.699], [9.13, 8.247, 6.172], [6.52, 6.773, 8.014], [8.006, 0.011, 6.104], [4.287, 8.984, 10.88], [5.602, 4.932, 6.193], [1.937, 6.441, 5.951], [1.165, 7.212, 10.009], [5.473, 0.71, 6.842], [6.365, 5.415, 12.149], [7.048, 4.171, 8.246], [7.318, 6.703, 12.528], [9.766, 10.467, 7.957], [8.944, 0.388, 10.445], [5.548, 8.28, 10.135], [3.285, 9.715, 9.844], [2.834, 0.797, 9.635], [4.886, 3.494, 9.59], [9.858, 6.78, 11.845], [3.003, 5.303, 5.413], [2.064, 6.485, 7.576], [8.98, 0.195, 12.029], [6.892, 4.004, 12.892], [2.217, 3.485, 9.72], [4.751, 5.628, 12.485], [3.913, 1.186, 6.686], [8.451, 7.6, 11.662], [6.431, 3.845, 9.689], [4.625, 10.039, 12.123], [1.938, 5.822, 12.073], [9.46, 9.825, 6.467], [6.59, 5.214, 10.573], [7.665, 1.368, 8.299], [1.809, 9.397, 6.208], [8.044, 7.72, 10.093], [6.841, 5.403, 7.19], [6.835, 9.361, 8.218], [8.518, 9.121, 12.327], [0.762, 2.922, 10.245], [6.793, 7.977, 9.073], [0.389, 10.054, 5.683], [3.007, 0.001, 5.976], [4.044, 1.079, 12.183], [3.948, 2.685, 5.967], [3.512, 4.276, 9.291], [1.074, 7.456, 8.412], [0.328, 6.162, 5.646], [9.141, 1.09, 8.973], [9.542, 6.713, 6.524], [2.617, 1.239, 13.003], [3.537, 4.511, 7.74], [3.882, 1.525, 10.672], [5.31, 1.951, 12.803], [0.153, 4.64, 10.402], [3.166, 1.264, 8.131], [1.465, 8.93, 7.771], [0.651, 2.789, 11.901], [3.543, 7.811, 11.701], [2.218, 7.992, 5.446], [10.412, 0.428, 12.772], [6.786, 2.453, 12.242], [8.254, 5.712, 6.411], [1.378, 1.186, 10.135], [6.946, 0.243, 7.348], [0.967, 1.694, 13.034], [9.842, 8.819, 24.15], [2.838, 2.322, 22.581], [8.087, 4.726, 24.576], [8.09, 0.911, 23.061], [9.836, 2.324, 22.578], [4.589, 0.911, 23.064], [4.469, 5.093, 19.255], [8.008, 1.177, 20.943], [2.838, 7.569, 22.564], [1.09, 9.963, 24.582], [4.592, 8.901, 20.687], [8.093, 9.968, 24.582], [9.84, 5.042, 22.762], [6.34, 8.82, 24.154], [6.338, 10.296, 22.772], [1.091, 6.157, 23.044], [6.274, 6.213, 19.016], [8.03, 3.655, 20.007], [4.586, 9.967, 24.587], [1.109, 1.376, 20.893], [9.845, 7.57, 22.562], [2.84, 3.575, 24.162], [6.339, 3.578, 24.157], [8.087, 2.282, 24.533], [3.016, 2.438, 20.499], [9.838, 3.576, 24.16], [9.841, 10.296, 22.766], [2.874, 1.122, 19.019], [4.595, 10.287, 19.134], [8.095, 5.412, 18.683], [4.591, 2.28, 24.538], [0.183, 3.644, 19.332], [6.354, 7.733, 20.443], [1.09, 0.91, 23.06], [9.677, 2.402, 20.441], [1.14, 6.364, 20.854], [1.089, 7.521, 24.52], [9.889, 7.667, 20.456], [1.09, 4.72, 24.578], [1.217, 5.251, 18.773], [9.939, 6.263, 18.921], [1.062, 8.966, 20.738], [6.34, 5.043, 22.756], [8.092, 7.527, 24.515], [6.335, 2.322, 22.577], [2.841, 5.04, 22.764], [2.834, 7.79, 20.433], [8.09, 6.16, 23.042], [4.67, 3.707, 20.849], [4.591, 4.724, 24.578], [8.132, 6.408, 20.841], [2.839, 8.818, 24.152], [4.629, 1.131, 20.879], [7.996, 10.287, 19.068], [1.085, 2.277, 24.535], [4.542, 6.408, 20.9], [0.634, 2.367, 14.457], [4.663, 5.062, 16.988], [6.342, 7.573, 22.563], [8.156, 8.906, 20.549], [2.737, 3.941, 19.216], [1.12, 0.057, 17.131], [1.021, 4.725, 16.835], [8.227, 6.904, 17.107], [4.593, 7.526, 24.515], [8.211, 9.95, 17.042], [6.342, 2.49, 20.406], [2.839, 10.294, 22.768], [2.762, 2.218, 16.255], [6.392, 1.028, 18.945], [4.59, 6.159, 23.043], [1.159, 10.385, 19.237], [9.581, 8.438, 16.756], [9.218, 5.129, 14.87], [7.766, 4.227, 17.079], [2.899, 4.637, 14.775], [5.571, 7.592, 16.641], [5.616, 3.423, 18.707], [0.717, 2.545, 16.686], [10.048, 8.906, 18.745], [4.545, 10.335, 17.038], [6.276, 9.007, 18.849], [5.859, 3.428, 16.697], [6.584, 0.168, 15.082], [2.812, 9.141, 18.895], [2.837, 0.146, 15.938], [9.772, 0.974, 19.039], [2.919, 6.472, 18.826]]}, "structure_after_r2SCAN": {"cell_angstrom": [10.5, 10.5, 30.0], "elements": "O O Si O Si O Si O O O O Si O Si O O Si O O O O O O Si O O O O Si O O O Si Si Si O O Si O O Si O Si O O Si Si O O Si O Si Si O Si Si O O O O O O O O O O O Si O O Si Si Hf O O Hf O Hf Hf O O O O O O Hf O Hf O O O O O Hf Hf O Hf Hf O O Hf Hf O O Hf Hf Hf O O Hf O Hf O O O O O O Hf Hf O O O Hf O Hf O O O O O O O O O O O O Hf O O O Hf Hf Bi Rb O Rb Rb O Bi O O O Bi Rb O Bi O O", "tags": "1110001100010010101011111100111101111010010011000101000010111001101101012222221122122222112122221221112112112121112222121212112111211111211211211111111111111111", "positions_angstrom": [[7.068, 2.638, 10.639], [3.654, 5.662, 10.097], [0.635, 6.0, 11.029], [10.055, 2.446, 9.209], [4.059, 4.326, 6.259], [10.076, 6.903, 8.051], [3.473, 6.173, 11.606], [7.965, 1.264, 12.673], [9.13, 8.247, 6.172], [6.52, 6.773, 8.014], [8.006, 0.011, 6.104], [4.297, 8.913, 10.848], [5.602, 4.932, 6.193], [1.937, 6.441, 5.951], [1.177, 7.181, 9.999], [5.473, 0.71, 6.842], [6.397, 5.369, 12.154], [7.048, 4.171, 8.246], [7.317, 6.685, 12.525], [9.766, 10.467, 7.957], [8.924, 0.339, 10.4], [5.524, 8.198, 10.083], [3.27, 9.656, 9.837], [2.859, 0.75, 9.625], [4.906, 3.479, 9.588], [9.861, 6.739, 11.808], [3.003, 5.303, 5.413], [2.064, 6.485, 7.576], [9.017, 0.129, 11.975], [6.931, 3.956, 12.883], [2.239, 3.454, 9.718], [4.782, 5.569, 12.486], [3.913, 1.186, 6.686], [8.458, 7.551, 11.643], [6.453, 3.825, 9.694], [4.774, 9.964, 12.024], [1.948, 5.788, 12.079], [9.46, 9.825, 6.467], [6.621, 5.186, 10.577], [7.665, 1.368, 8.299], [1.809, 9.397, 6.208], [8.044, 7.704, 10.078], [6.841, 5.403, 7.19], [6.835, 9.361, 8.218], [8.522, 9.072, 12.296], [0.785, 2.89, 10.254], [6.793, 7.977, 9.073], [0.389, 10.054, 5.683], [3.007, 0.001, 5.976], [4.162, 0.977, 12.102], [3.948, 2.685, 5.967], [3.528, 4.256, 9.296], [1.074, 7.456, 8.412], [0.328, 6.162, 5.646], [9.141, 1.09, 8.973], [9.542, 6.713, 6.524], [2.71, 1.041, 12.843], [3.537, 4.511, 7.74], [3.97, 1.451, 10.598], [5.372, 1.898, 12.737], [0.186, 4.593, 10.433], [3.166, 1.264, 8.131], [1.465, 8.93, 7.771], [0.705, 2.692, 11.911], [3.567, 7.766, 11.712], [2.218, 7.992, 5.446], [10.495, 0.263, 12.615], [6.854, 2.405, 12.228], [8.254, 5.712, 6.411], [1.402, 1.157, 10.107], [6.946, 0.243, 7.348], [1.088, 1.478, 12.921], [10.56, 7.706, 23.843], [3.557, 1.208, 22.274], [8.806, 3.612, 24.27], [8.809, -0.202, 22.754], [10.555, 1.211, 22.271], [5.308, -0.202, 22.758], [5.168, 3.984, 18.962], [8.718, 0.062, 20.625], [3.557, 6.456, 22.258], [1.809, 8.85, 24.275], [5.313, 7.81, 20.379], [8.812, 8.855, 24.275], [10.559, 3.929, 22.455], [7.059, 7.707, 23.847], [7.057, 9.183, 22.465], [1.81, 5.044, 22.738], [6.993, 5.074, 18.732], [8.704, 2.542, 19.705], [5.305, 8.854, 24.28], [1.817, 0.29, 20.566], [10.564, 6.457, 22.255], [3.559, 2.462, 23.856], [7.058, 2.465, 23.851], [8.806, 1.169, 24.227], [3.744, 1.324, 20.2], [10.557, 2.463, 23.853], [10.56, 9.183, 22.459], [3.581, 0.045, 18.688], [5.304, 9.197, 18.81], [8.831, 4.312, 18.432], [5.31, 1.167, 24.231], [0.807, 2.603, 19.038], [7.054, 6.621, 20.135], [1.809, -0.203, 22.753], [10.375, 1.286, 20.142], [1.853, 5.263, 20.554], [1.808, 6.408, 24.213], [10.586, 6.609, 20.169], [1.809, 3.606, 24.271], [1.914, 4.214, 18.598], [10.645, 5.246, 18.623], [1.779, 7.874, 20.425], [7.059, 3.93, 22.45], [8.811, 6.414, 24.209], [7.054, 1.209, 22.27], [3.56, 3.927, 22.457], [3.566, 6.712, 20.137], [8.809, 5.047, 22.736], [5.391, 2.608, 20.562], [5.31, 3.611, 24.271], [8.854, 5.3, 20.534], [3.558, 7.705, 23.845], [5.351, 0.015, 20.551], [8.71, 9.176, 18.744], [1.804, 1.164, 24.228], [5.259, 5.309, 20.596], [0.829, 2.002, 14.402], [5.39, 3.976, 16.713], [7.06, 6.46, 22.257], [8.85, 7.802, 20.24], [3.4, 2.866, 18.989], [1.799, -1.106, 16.823], [1.678, 3.742, 16.64], [8.913, 5.804, 16.829], [5.312, 6.413, 24.209], [8.918, 8.82, 16.708], [7.048, 1.373, 20.097], [3.558, 9.181, 22.462], [3.267, 1.225, 15.888], [7.127, -0.075, 18.598], [5.309, 5.046, 22.736], [1.877, 9.293, 18.914], [10.298, 7.308, 16.484], [9.713, 4.235, 14.544], [8.476, 3.106, 16.839], [3.529, 3.769, 14.675], [6.28, 6.51, 16.343], [6.209, 2.233, 18.397], [1.284, 1.657, 16.533], [10.731, 7.849, 18.456], [5.184, 9.312, 16.704], [6.972, 7.897, 18.533], [6.582, 2.34, 16.416], [7.221, -0.846, 14.887], [3.536, 8.052, 18.594], [3.454, -0.839, 15.625], [10.474, -0.102, 18.716], [3.641, 5.386, 18.535]]}, "run_times": ["melt and quench of 2 cells with the learned potential PET-MAD, 64 runs (160 atoms): 1,852 to 6,949 s each on 4 vCPUs (AMD EPYC, Intel Xeon).", "r²SCAN relaxation, 125 runs (160 atoms): 99 to 931 s each on 16 vCPUs (AMD EPYC, Intel Xeon).", "HSE06 single point, 3 runs (160 atoms): 389 to 431 s each on 16 vCPUs (AMD EPYC)."]}